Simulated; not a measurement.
{"formula": "Al2O3", "space_group": "Pna2_1", "property": "phonon spectrum", "method": {"name": "harmonic phonons by finite displacements in r²SCAN", "program": "The DFT code for the forces and phonopy 4.13 for the interpolation, with our own scripts for the force constants and sums", "known_error": "In our tests of r²SCAN on insulators without moments, the highest optical frequency at Γ, without any longitudinal shift, was typically 1.3% from the measured one (91 crystals) and the entropy at 298 K 1.2% (62), with nine in ten within about 6 and 4%, but one soft polar mode was 30% too low."}, "notes": ["The force constants are from frozen waves at 12 distinct wavevectors, on a superlattice that is at least 16 Å across.", "The LO–TO splitting is from Born charges and ε∞ found by perturbation theory with r²SCAN.", "The optical frequencies at Γ are without the shift of the longitudinal modes.", "The sums over the modes are given whether or not the crystal survives to each temperature, and leave out anharmonicity and thermal expansion.", "An instability between the calculated wavevectors could be missed, as could a weak one to a uniform strain.", "The Debye temperature is that of a Debye spectrum with the same mean frequency, and can lie far from the usual one, which rests on the sound waves.", "The dispersion's lines are in the reciprocal axes of the conventional cell, and run from Γ up to the wave that doubles the primitive cell. A point with * is interpolated, which is least sure for the lowest branches, and can make a real mode imaginary. At ζ = 0 the longitudinal modes have their shift for that direction. Only the lowest and the highest modes are listed, and … stands for the rest.", "Wavevectors q are in the reciprocal axes of the conventional cell.", "The remaining notes are on the crystal's structure and ground state.", "A real form can lie above another if it is made at high pressure or temperature. DFT can also misrank two forms, as r²SCAN puts rutile above anatase, and hcp Co above bcc.", "The gap in r²SCAN is typically 20 to 30% too narrow, by our tests."], "structure": {"cell": {"a": 4.837, "b": 8.312, "c": 8.937}, "sites": [["Al", "4a", 0.1732, 0.0305, 0], ["Al", "4a", 0.1837, 0.66, 0.0098], ["Al", "4a", 0.1861, 0.346, 0.7881], ["Al", "4a", 0.177, 0.3476, 0.2007], ["O", "4a", 0.0204, 0.8243, 0.1288], ["O", "4a", 0.0216, 0.4881, 0.6353], ["O", "4a", 0.0186, 0.1685, 0.1411], ["O", "4a", 0.1567, 0.6686, 0.3742], ["O", "4a", 0.157, 0.999, 0.4054], ["O", "4a", 0.1567, 0.3388, 0.3997]], "relaxed_in": "r²SCAN", "starting_structure": "a measured one from the Crystallography Open Database"}, "values": {"has_imaginary_modes": false, "highest_frequency_cm-1": 952, "optical_frequencies_at_gamma_cm-1": [137, 146, 162, 177, 187, 188, 205, 209, 216, 236, 244, 254, 256, 267, 277, 278, 292, 292, 297, 302, 302, 308, 313, 320, 320, 330, 332, 334, 336, 343, 347, 354, 356, 362, 364, 364, 381, 401, 401, 401, 404, 408, 413, 416, 416, 421, 421, 435, 451, 454, 455, 458, 458, 467, 474, 477, 484, 485, 487, 491, 492, 502, 503, 504, 509, 531, 532, 539, 548, 552, 552, 555, 557, 562, 565, 566, 572, 578, 591, 596, 616, 617, 619, 628, 629, 640, 642, 658, 669, 670, 688, 700, 705, 710, 719, 726, 732, 734, 734, 741, 744, 758, 765, 769, 779, 782, 785, 788, 793, 815, 817, 817, 835, 839, 845, 866, 920], "highest_longitudinal_frequency_at_gamma_cm-1": 952, "frequencies_at_zone_boundary_cm-1": {"q = (0, 0, 1/2)": [88, 88, 97, 97, 165, 165, 193, 193, 198, 198, 209, 209, 223, 223, 246, 246, 264, 264, 286, 286, 287, 287, 303, 303, 308, 308, 321, 321, 329, 329, 342, 342, 349, 349, 357, 357, 380, 380, 382, 382, 393, 393, 400, 400, 412, 412, 413, 413, 434, 434, 446, 446, 452, 452, 462, 462, 468, 468, 479, 479, 496, 496, 499, 499, 506, 506, 514, 514, 525, 525, 533, 533, 541, 541, 560, 560, 564, 564, 583, 583, 593, 593, 606, 606, 627, 627, 636, 636, 656, 656, 662, 662, 690, 690, 700, 700, 716, 716, 728, 728, 739, 739, 753, 753, 764, 764, 783, 783, 791, 791, 796, 796, 810, 810, 834, 834, 853, 853, 925, 925], "q = (0, 1/2, 0)": [103, 103, 124, 124, 167, 167, 184, 184, 209, 209, 215, 215, 224, 224, 236, 236, 263, 263, 276, 276, 289, 289, 304, 304, 311, 311, 327, 327, 332, 332, 343, 343, 351, 351, 360, 360, 372, 372, 377, 377, 396, 396, 397, 397, 410, 410, 422, 422, 433, 433, 451, 451, 456, 456, 463, 463, 465, 465, 470, 470, 486, 486, 493, 493, 506, 506, 512, 512, 523, 523, 533, 533, 546, 546, 563, 563, 574, 574, 580, 580, 599, 599, 614, 614, 626, 626, 629, 629, 655, 655, 665, 665, 680, 680, 706, 706, 719, 719, 731, 731, 737, 737, 759, 759, 762, 762, 772, 772, 786, 786, 805, 805, 809, 809, 828, 828, 847, 847, 938, 938], "q = (0, 1/2, 1/2)": [131, 131, 140, 140, 145, 145, 160, 160, 197, 197, 229, 229, 242, 242, 250, 250, 263, 263, 273, 273, 293, 293, 295, 295, 308, 308, 316, 316, 321, 321, 336, 336, 351, 351, 363, 363, 370, 370, 373, 373, 397, 397, 404, 404, 415, 415, 424, 424, 438, 438, 448, 448, 454, 454, 460, 460, 463, 463, 478, 478, 488, 488, 493, 493, 508, 508, 508, 508, 519, 519, 530, 530, 550, 550, 560, 560, 565, 565, 590, 590, 598, 598, 611, 611, 623, 623, 631, 631, 648, 648, 678, 678, 682, 682, 715, 715, 719, 719, 722, 722, 732, 732, 760, 760, 764, 764, 786, 786, 789, 789, 795, 795, 809, 809, 821, 821, 849, 849, 933, 933], "q = (1/2, 1/2, 0)": [157, 157, 170, 170, 203, 203, 207, 207, 222, 222, 234, 234, 249, 249, 259, 259, 265, 265, 274, 274, 282, 282, 296, 296, 302, 302, 303, 303, 322, 322, 331, 331, 341, 341, 355, 355, 356, 356, 368, 368, 381, 381, 382, 382, 404, 404, 416, 416, 420, 420, 434, 434, 438, 438, 449, 449, 458, 458, 467, 467, 475, 475, 487, 487, 496, 496, 506, 506, 525, 525, 532, 532, 544, 544, 555, 555, 567, 567, 572, 572, 607, 607, 625, 625, 636, 636, 640, 640, 654, 654, 667, 667, 710, 710, 710, 710, 723, 723, 728, 728, 738, 738, 746, 746, 772, 772, 776, 776, 786, 786, 800, 800, 829, 829, 843, 843, 880, 880, 883, 883], "q = (1/2, 0, 0)": [157, 157, 180, 180, 194, 194, 209, 209, 218, 218, 221, 221, 244, 244, 259, 259, 263, 263, 270, 270, 277, 277, 288, 288, 302, 302, 306, 306, 321, 321, 324, 324, 330, 330, 337, 337, 356, 356, 372, 372, 376, 376, 396, 396, 407, 407, 421, 421, 435, 435, 440, 440, 447, 447, 457, 457, 461, 461, 468, 468, 484, 484, 492, 492, 499, 499, 506, 506, 520, 520, 529, 529, 539, 539, 553, 553, 563, 563, 578, 578, 597, 597, 611, 611, 631, 631, 647, 647, 653, 653, 675, 675, 699, 699, 718, 718, 726, 726, 728, 728, 732, 732, 746, 746, 779, 779, 783, 783, 789, 789, 800, 800, 816, 816, 840, 840, 868, 868, 900, 900], "q = (1/2, 1/2, 1/2)": [158, 158, 184, 184, 197, 197, 198, 198, 226, 226, 237, 237, 243, 243, 249, 249, 265, 265, 266, 266, 284, 284, 294, 294, 305, 305, 313, 313, 330, 330, 336, 336, 347, 347, 352, 352, 354, 354, 370, 370, 378, 378, 385, 385, 408, 408, 410, 410, 427, 427, 429, 429, 443, 443, 444, 444, 452, 452, 452, 452, 477, 477, 479, 479, 504, 504, 508, 508, 518, 518, 520, 520, 559, 559, 561, 561, 577, 577, 581, 581, 605, 605, 612, 612, 637, 637, 639, 639, 658, 658, 667, 667, 699, 699, 709, 709, 728, 728, 728, 728, 746, 746, 754, 754, 767, 767, 775, 775, 783, 783, 784, 784, 842, 842, 848, 848, 877, 877, 878, 878], "q = (1/2, 0, 1/2)": [167, 167, 167, 167, 201, 201, 201, 201, 220, 220, 220, 220, 244, 244, 244, 244, 268, 268, 268, 268, 286, 286, 286, 286, 306, 306, 306, 306, 323, 323, 323, 323, 347, 347, 347, 347, 360, 360, 360, 360, 384, 384, 384, 384, 408, 408, 408, 408, 435, 435, 435, 435, 450, 450, 450, 450, 470, 470, 470, 470, 487, 487, 487, 487, 496, 496, 496, 496, 527, 527, 527, 527, 547, 547, 547, 547, 583, 583, 583, 583, 591, 591, 591, 591, 640, 640, 640, 640, 664, 664, 664, 664, 705, 705, 705, 705, 724, 724, 724, 724, 749, 749, 749, 749, 779, 779, 779, 779, 793, 793, 793, 793, 827, 827, 827, 827, 885, 885, 885, 885]}, "dispersion_cm-1": {"(ζ, 0, 0)": {"ζ = 0": [0, 0, 0, 137, 146, 177, 187, 187, 188, 205, 209, 216, 236, 244, 254, 256, 267, 277, "…", 839, 845, 866, 915, 952], "ζ = 1/4": [85, 103, 163, 168, 178, 187, 196, 197, 209, 210, 215, 226, 228, 234, 243, "…", 849, 856, 862, 898, 938], "ζ = 1/2": [157, 157, 180, 180, 194, 194, 209, 209, 218, 218, 221, 221, 244, 244, 259, 259, 263, 263, 271, 271, 277, 277, 288, 288, 302, 302, 306, 306, 321, 321, "…", 800, 800, 816, 816, 840, 840, 868, 868, 900, 900]}, "(0, ζ, 0)": {"ζ = 0": [0, 0, 0, 137, 146, 162, 177, 188, 195, 205, 209, 216, 241, 244, 254, 256, 270, "…", 835, 845, 866, 920, 949], "ζ = 1/4*": [54, 61, 98, 147, 147, 167, 174, 186, 196, 199, 211, 222, 232, 239, 243, "…", 836, 846, 855, 927, 946], "ζ = 1/2": [103, 103, 124, 124, 167, 167, 184, 184, 209, 209, 215, 215, 224, 224, 236, 236, 263, 263, 276, 276, 289, 289, 304, 304, 311, 311, 327, 327, 332, 332, "…", 805, 805, 809, 809, 828, 828, 847, 847, 938, 938]}, "(0, 0, ζ)": {"ζ = 0": [0, 0, 0, 139, 146, 162, 177, 187, 192, 205, 216, 219, 236, 244, 254, 256, 267, "…", 836, 839, 866, 920, 928], "ζ = 1/4*": [45, 51, 93, 123, 132, 165, 181, 191, 192, 208, 213, 222, 223, 246, 251, "…", 835, 844, 862, 921, 927], "ζ = 1/2": [88, 88, 97, 97, 165, 165, 193, 193, 198, 198, 209, 209, 223, 223, 246, 246, 264, 264, 286, 286, 287, 287, 303, 303, 308, 308, 321, 321, 329, 329, "…", 796, 796, 810, 810, 834, 834, 853, 853, 925, 925]}}, "density_of_states": {"bin_width_cm-1": 50, "percent_of_modes": [0, 0, 2, 4, 6, 8, 8, 8, 9, 9, 8, 7, 5, 4, 8, 7, 4, 2, 1]}, "mean_frequency_cm-1": 495, "mean_frequency_by_element_cm-1": {"Al": 440, "O": 532}, "debye_temperature_of_the_mean_frequency_K": 950, "widest_gap_cm-1": 0, "zero_point_energy_meV_per_atom": 92.1, "vibrational_free_energy_meV_per_atom": {"50 K": 92, "100 K": 92, "200 K": 88, "298 K": 79, "600 K": 22, "1000 K": -107}, "vibrational_entropy_J_per_K_mol_atoms": {"50 K": 0.2, "100 K": 1.3, "200 K": 6.0, "298 K": 11.3, "600 K": 24.8, "1000 K": 36.5}, "isochoric_heat_capacity_J_per_K_mol_atoms": {"50 K": 0.6, "100 K": 3.4, "200 K": 10.7, "298 K": 15.8, "600 K": 21.9, "1000 K": 23.8}, "isochoric_specific_heat_at_298_K_J_per_g_K": 0.776, "mean_on_site_force_constant_N_per_m": {"Al": 367, "O": 305}, "rms_displacement_along_one_axis_at_298_K_Å": {"Al": 0.058, "O": 0.064}, "rms_displacement_along_one_axis_at_0_K_Å": {"Al": 0.042, "O": 0.049}, "rms_displacement_by_axis_at_298_K_Å": {"Al": {"a": 0.057, "b": 0.059, "c": 0.059}, "O": {"a": 0.062, "b": 0.064, "c": 0.065}}}, "measured": ["Measured on Al2O3 (phase not stated): Debye temperature 923 K.", "Measured on Al2O3 (corundum, R-3c): Debye temperature 1030 K (298 K, from elastic constants, from room-temperature elastic moduli).", "Measured on Al2O3 (α, R-3c): Debye temperature 1050 K (approximate value).", "Measured: heat capacity 80.753 J/(mol K) (κ, 298.15 K, smoothed curve fitted to measured data).", "Measured: heat capacity 80.7 J/(mol K), or 16.1 J/(K·mol of atoms) (κ, 298 K).", "Measured: heat capacity 80.73 J/(mol K) (κ, 298.15 K).", "Measured on Al2O3 (corundum, R-3c): highest zone-centre phonon 751 cm⁻¹ (ceramic, Raman backscattering).", "Measured on Al2O3 (phase not stated): standard entropy 50.9 J/(mol K) (298 K).", "Measured on Al2O3 (α, R-3c): standard entropy 50.92 J/(mol K), or 10.18 J/(K·mol of atoms).", "Measured on Al2O3 (corundum (α), R-3c): standard entropy 12.186 cal/(mol K) (298 K)."], "ground_state": {"method": "r²SCAN", "program": "dft", "energy_above_hull_meV_per_atom": 25, "magnetic_order": "none"}, "notes_on_the_results": {"notes": ["The zone's boundary is listed only where a wave doubles the cell. The softest mode there has 54% of its kinetic energy on Al and 46% on O, and moves the atoms mostly along a.", "The spectrum has no gap wider than 6 cm⁻¹.", "The remaining notes are on the crystal's structure and ground state.", "The crystal lies 25 meV per atom above another structure of this formula, a measured one (COD 2300448) in space group R-3c."]}, "run_times": {"this_property": ["r²SCAN single point (40 atoms, 32 k-points): 29 s on 4 vCPUs (AMD EPYC).", "r²SCAN single point, 270 runs: from 8 s (40 atoms, 32 k-points) to 56 s (80 atoms, 16 k-points) on 16 vCPUs, summing to 94 min.", "r²SCAN single point, 120 runs (160 atoms): from 25 s to 81 s (both of those: 8 k-points) on 16 vCPUs, summing to 69 min.", "r²SCAN DFPT permittivity and Born charges with their ground state (40 atoms, 24 k-points, further k-points of its own for the field's response): 20 s on 16 vCPUs (AMD EPYC).", "phonopy, phonon spectrum and thermal properties from given force constants (40 atoms): 25 s on 4 vCPUs (Intel Xeon).", "phonopy, phonon density of states from given force constants (40 atoms): 5 s on 4 vCPUs (Intel Xeon).", "phonopy, phonon dispersion from given force constants (40 atoms): 5 s on 4 vCPUs (Intel Xeon).", "Together these used 43 vCPU-hours."]}}